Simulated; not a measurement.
{"fragment": "AlH3Br", "formula": "AlH3Br", "face": "Mo(110)", "about": "Part of a network of reactions for the thermal atomic layer deposition of Mo on itself. The slab was cut from the crystal at rev-vdW-DF2's lattice (a = 3.149 Å), and is 6.7 Å thick, with its lowest 50% of atoms held. In rev-vdW-DF2's tests of this slab with Cl, CO and an adatom, a finer k-mesh than the energies' moved an energy of adsorption by up to 0.03 eV (1.5%), a wider cell (where the site was the same) by 0.02 eV (0.8%), and more held layers by 0.02 eV (0.9%), where the percentages are of those energies' mean size. ", "method": "Plane-wave PAW DFT. rev-vdW-DF2 made the structures and vibrations, from starts that learned potentials proposed, and r²SCAN+rVV10, optB88-vdW and RPBE are single points on those structures. optB88-vdW is close kin to rev-vdW-DF2, so their agreement shows little, and RPBE has no dispersion, so it binds large fragments too weakly. A star marks what is adsorbed. Each fragment is alone in its cell on a clean face, where a film that grows is crowded and rough. Energies are electronic, with no zero-point energy unless they say so. The slab is Mo64, with its lowest 32 atoms held, in a cell of 1.12 nm² by 25 Å, with a dipole correction. Its k-mesh is 2×2 shifted for structures and 3×3 for energies, which are extrapolated from a Gaussian smearing of 0.2 eV. Each energy had a search for lower electronic states. rev-vdW-DF2's also tested for a magnet, and the other methods have spin only where it found one. Free molecules and solids were relaxed in rev-vdW-DF2 too, in cells and meshes of their own, and each method has one cutoff for them and the slab. Atoms count as bonded within 1.22 times the sum of their covalent radii plus 0.1 Å, and hollows of different stacking aren't told apart. Wavenumbers are with the slab held still, so by the reduced mass the stretch of a bond to one of its atoms is too low, by up to about half where that atom is much the lighter.", "search": "The learned potential PET-MAD relaxed 40 starts, which were made by docking it at random sites. It then tried 16 changes to the lowest. Another learned potential relaxed 96 more starts. DFT relaxed 6 of the proposed structures.", "known_errors": ["Against 9 binding energies of H, O and small molecules on Ru, Rh and Ir, derived from measurements, the mean absolute error was 0.33 eV (29% of the mean size) in rev-vdW-DF2, 0.49 (43%) in r²SCAN+rVV10, 0.33 (29%) in optB88-vdW and 0.29 (25%) in RPBE. In rev-vdW-DF2, all of them were too strong. RPBE's error is mostly that of NH₃ and two alkanes, which it binds too weakly or not at all. In rev-vdW-DF2, 7 differences between them of over 0.2 eV (0.61 on average) were 25% off, and 100% had the right sign. So rev-vdW-DF2 missed our pass mark (0.2 eV and 25%, with differences under 50% off and 85% right in sign). Trends between faces are barely tested. No measured case had a halogen, a precursor or a large ligand, or was on Mo or a compound.", "In all 26 whole reactions that were checked against tabulated enthalpies (of metal halides, carbonyls and RuO₄), all four methods put the way from the gaseous precursor to the film too far uphill, by a mean 1.6 to 1.9 eV a molecule (47% to 57% of the mean size). Their spread doesn't show this error, and how it's shared among the steps is unknown.", "A random 75 early fragments were searched again, about three times as hard and from another seed. In rev-vdW-DF2 that found a state over 0.1 eV lower (3% of a mean formation energy) in 6 of them, by at most 0.8 eV. The larger ones among them had had about 50 to 65 starts on PET-MAD, where later ones have 112."], "first_starts_that_became_something_else_on_PET-MAD": {"Al* + Br* + 3 H*": 9, "AlH* + Br* + 2 H*": 9, "AlBr* + 3 H*": 7, "AlH2* + Br* + H*": 7, "others": 6}, "formation_energy_eV": {"reaction": "Al(solid) + HBr(g) + H2(g) → AlH3Br*", "rev-vdW-DF2": -3.88, "r²SCAN+rVV10": -4.26, "optB88-vdW": -3.91, "RPBE": -2.92, "range": "1.34 eV, 36% of their mean size (0.38 eV without RPBE)", "signs": "agree"}, "in_rev-vdW-DF2": {"bonded": "Al to 3 Mo; Br to 3 Mo; H to 3 Mo; H to 1 Mo", "bonds_to_the_slab_Å": {"Al1–Mo(s)": [2.62, 2.78, 2.81], "Br2–Mo(s)": [2.69, 2.75, 2.83], "H3–Mo(s)": [1.93, 2.03, 2.09], "H5–Mo(s)": [1.84]}, "own_bonds_Å": {"Al1–Br2": 2.81, "Al1–H4": 1.58, "Al1–H5": 1.85}, "bader_charge_e": -0.81, "bader_charges_e": {"Al1": 1.54, "Br2": -0.58, "H3": -0.5, "H4": -0.68, "H5": -0.58}, "work_function_eV": {"clean": 4.84, "with_it": 4.75}, "d_band_centre_of_the_bonded_atoms_when_clean_eV": -0.21, "largest_move_of_a_slab_atom_Å": 0.1, "wavenumbers_cm-1": "60 80 113 139 174 279 320 439 496 650 851 879 1113 1470 1886", "poses_and_their_eV_above_it_on_the_structures_mesh": [["Al to 3 Mo; Br to 3 Mo; H to 3 Mo; H to 1 Mo", 0.0], ["Al to 4 Mo; Br to 1 Mo; H to 1 Mo (×3)", 0.43], ["Al to 4 Mo; Br to 1 Mo; H to 1 Mo (×2); H to 3 Mo", 1.06]], "structure_Å": "Al1 0.00 0.00 2.19; Br2 -0.66 2.73 2.19; H3 0.07 -1.89 1.14; H4 0.08 -0.12 3.76; H5 -1.75 -0.43 1.76; Mo(s) -1.23 -0.94 0.07; Mo(s) 1.58 -0.93 0.06; Mo(s) 0.70 1.65 0.06; Mo(s) -2.16 1.71 0.02; Mo(s) -0.31 4.26 0.01; Mo(s) -0.27 -3.53 -0.01"}, "doubts": ["Some of these results are doubtful; see the notes after them."], "notes_on_the_results": {"doubts": ["It is 0.43 eV higher in rev-vdW-DF2 in the lowest pose found with no bond past the usual limit.", "In DFT 3 of its 6 starts didn't stay whole, and the lowest of those became AlH* + Br* + 2 H*, so this minimum may be a high and short-lived one, whose energy is no guide to how strongly the face binds it."]}, "run_times": ["a search for a fragment's poses with the learned potential PET-MAD (69 atoms): 158 s on 16 vCPUs (Intel Xeon).", "relaxations with a learned potential, and not DFT (69 atoms): 11 s on one shared H100.", "rev-vdW-DF2 relaxation of a slab, 7 runs (64 to 69 atoms): 29 to 433 s each on 16 vCPUs (AMD EPYC, Intel Xeon).", "rev-vdW-DF2 single point on a slab, with a search for lower electronic states, 3 runs (64 to 69 atoms): 20 to 324 s each on 16 vCPUs (AMD EPYC).", "r²SCAN+rVV10 single point on a slab, with a search for lower electronic states, 2 runs (64 to 69 atoms): 166 to 176 s each on 16 vCPUs (AMD EPYC).", "optB88-vdW single point on a slab, with a search for lower electronic states, 2 runs (64 to 69 atoms): 41 to 46 s each on 16 vCPUs (AMD EPYC).", "RPBE single point on a slab, with a search for lower electronic states, 2 runs (64 to 69 atoms): 45 to 51 s each on 16 vCPUs (AMD EPYC).", "rev-vdW-DF2 force constants of an adsorbate by finite differences in the DFT code (69 atoms): 704 s on 16 vCPUs (AMD EPYC)."]}